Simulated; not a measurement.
{"formula": "NaAuCl6", "space_group": "C2/m", "property": "electric field gradients and quadrupole couplings", "method": {"name": "r²SCAN+rVV10", "program": "dft", "known_error": "These runs use's own PAW data, which differ from the ground state's."}, "notes": ["The gradients are for atoms at rest. Vzz is the tensor's principal value of largest size. A coupling is the size of eQVzz/h, for the isotope's tabulated quadrupole moment Q (Stone, IAEA, INDC(NDS)-0833, 2021). A site's number counts its element's sites in the structure's order.", "Spin–orbit coupling is left out, which can move the gradients at and beside Au. In our tests it moved some heavy elements' by next to nothing, and Bi's in Bi₂Se₃ by over half.", "The remaining notes are on the crystal's structure and ground state.", "In our tests on compounds of Rh, Ir, Pd, Pt or Au with oxygen or a halogen, the gap in r²SCAN+rVV10 was typically 30 to 50% narrower than HSE06's, which may itself be too wide."], "caution": "Some of these results are doubtful; see the notes after them.", "values": {"sites": {"Na": {"Vzz_1e21_V_per_m2": 1.25, "asymmetry": 0.89, "isotope": "23Na", "quadrupole_coupling_size_MHz": 3.13, "highest_NQR_line_MHz": 1.76}, "Au": {"Vzz_1e21_V_per_m2": 2.22, "asymmetry": 0.32, "Vzz_axis": "at 86° to its shortest bond (to Cl)", "isotope": "197Au", "quadrupole_coupling_size_MHz": 29.4, "highest_NQR_line_MHz": 15.0}, "Cl1": {"Vzz_1e21_V_per_m2": 55.9, "asymmetry": 0.06, "isotope": "35Cl", "quadrupole_coupling_size_MHz": 110, "highest_NQR_line_MHz": 55.3}, "Cl2": {"Vzz_1e21_V_per_m2": 28.6, "asymmetry": 0.03, "isotope": "35Cl", "quadrupole_coupling_size_MHz": 56.5, "highest_NQR_line_MHz": 28.2}}}, "structure": {"cell": {"a": 6.671, "b": 9.9, "c": 7.446, "beta": 111.08}, "sites": [["Na", "2a", 0, 0, 0], ["Au", "2c", 0, 0, 0.5], ["Cl", "4i", 0.4669, 0, 0.1205], ["Cl", "8j", 0.0373, 0.1651, 0.2969]], "relaxed_in": "r²SCAN+rVV10", "starting_structure": "a calculated one from the Alexandria database"}, "ground_state": {"method": "r²SCAN+rVV10", "program": "dft", "energy_above_hull_meV_per_atom": 68, "magnetic_order": "none"}, "notes_on_the_results": {"notes": ["By Löwdin's projections in the DFT code, Au's d orbitals hold 9.23 electrons, and dxy + dx²−y² − (dxz + dyz)/2 − dz² is −0.59, with z along the axis of Vzz. These counts move charge from anions to cations, so they compare only between sites with like neighbours, and to about 0.03 electron. A positive imbalance makes Vzz more positive, but uneven p orbitals, which aren't counted, often outweigh it.", "The gradient at Au is less sure than the known error says. Those of linear gold(I) were 11 to 38% too small, and those of square-planar gold(III) up to 1.9 mm/s off, most of all where the measured one is near zero.", "Where the asymmetry is near 1, Vzz's sign and axis say little."]}, "run_times": {"this_property": ["r²SCAN+rVV10 single point with electric field gradients (8 atoms, 180 k-points): 11 s on 4 vCPUs (Intel Xeon).", "r²SCAN+rVV10 single point (8 atoms, 180 k-points): 40 s on 4 vCPUs (Intel Xeon).", "Together these used 3.4 vCPU-minutes."]}}